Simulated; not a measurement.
{"formula": "CaAg2Zn", "space_group": "Pnma", "property": "orbital make-up of the electronic states", "method": {"name": "r²SCAN, with Löwdin's projections of the states", "program": "our DFT code", "known_error": "In our tests on 61 crystals, our DFT code and VASP agreed within 0.05 eV on a centre and 1 point on a share nine times in ten, but another choice of orbitals often changes a share by 10 to 60% of itself, and typically moves a centre by 0.1 eV, or by 0.3 for an early metal's d and 0.7 for a metal's p."}, "notes": ["Our DFT code projects the states on free atoms' orbitals, made orthogonal by Löwdin's method, and our own script averages over energy, so counts and shares are approximate.", "A shell's centre is the mean energy of the middle 80% of its filled states, over all its element's atoms, and its marks are the means around their 10% and 90% points. Its count includes its share of the bonds, so a formally empty shell has one too.", "In our tests against measurement (in arXiv:1505.05245 and arXiv:2007.11150), r²SCAN put the d states of Zn and Cd 1.6 to 3.2 eV too high.", "Energies are from the Fermi level, and states are counted down to −12 eV, or −17 for Zn 3d. A shell may have gaps between its marks, so its centre is a mean and needn't be a level. Weight in a distant band can pull a mark far out, and the centre too.", "Densities of states are of both spins, and are converged to about 5%, except beside narrow peaks and in dips. Those at the Fermi level are averaged over about 0.1 eV, so beside a steep edge they take in its tail.", "The empty d shell of Ca is projected on for the shares, and not for the counts.", "The d shell of Ca is wide enough to take in part of the neighbours' states, so its weight at the Fermi level can be too high."], "caution": "Some of these results are doubtful; see the notes after them.", "values": {"filled_shells": {"Ag 4d": {"electrons_per_atom": 9.9, "centre_eV": -5.02, "lower_mark_eV": -5.9, "upper_mark_eV": -4.3}, "Zn 3d": {"electrons_per_atom": 10.0, "centre_eV": -7.57, "lower_mark_eV": -7.7, "upper_mark_eV": -7.0}}, "states_at_the_fermi_level_per_eV_per_atom": 0.43, "mean_states_per_eV_per_atom_in_ranges_from_the_fermi_level": {"−1.5 to 0 eV": 0.35, "−0.3 to 0 eV": 0.45, "0 to 0.3 eV": 0.39, "0 to 1.5 eV": 0.42}, "shares_at_the_fermi_level_percent": {"Ca 3d": 30, "Ag 4d": 4, "the rest": 66}, "states_at_the_fermi_level_per_eV_per_atom_of_its_element": {"Ca 3d": 0.52, "Ag 4d": 0.035, "Zn 3d": 0.006}}, "structure": {"cell": {"a": 7.927, "b": 7.368, "c": 5.599}, "sites": [["Ca", "4c", 0.0365, 0.25, 0.1259], ["Ag", "8d", 0.1749, 0.057, 0.5976], ["Zn", "4c", 0.3811, 0.25, 0.8702]], "relaxed_in": "r²SCAN", "starting_structure": "a guess, made by putting other elements into another crystal's structure, and relaxing or resizing it with learned potentials"}, "ground_state": {"method": "r²SCAN", "program": "our DFT code", "energy_above_hull_meV_per_atom": 1, "magnetic_order": "none"}, "notes_on_the_results": {"notes": ["Within 1.5 eV of the Fermi level the density of states, per eV and atom and averaged over about 0.1 eV, is highest (0.52) at +1.10 eV. Within 1.5 eV of the Fermi level it is lowest (0.29) at −0.90 eV.", "The rest of the states lies in shells that aren't named, such as most elements' outer s, or in no orbital, as between the atoms. At the Fermi level it is so large that the named shells are a poor description. Most metals' empty p shells aren't projected on, so their neighbours' counts and shares take in part of that weight."]}, "run_times": {"this_property": ["Our DFT code, r²SCAN single point with density of states, 2 runs (16 atoms, 175 k-points, 972-point k-mesh for the density of states): 49 to 63 s each on 16 vCPUs (AMD EPYC).", "Of these, the runs added for the analysis of the shells (methods run: r²SCAN) used 17 vCPU-minutes.", "Of these, the runs added for the analysis of the Fermi level (methods run: r²SCAN) used 13 vCPU-minutes.", "A calculation may also rest on runs that weren't added for it."]}}